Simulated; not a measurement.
{"formula": "La3Cu4Si4", "space_group": "Immm", "property": "relaxed structure and formation energy", "method": {"name": "r²SCAN", "program": "dft", "known_error": "On alloys and other crystals with few anions or none in our tests, it missed measured formation enthalpies by 0.05 eV per atom and volumes by 1.5% on average. Its competing phases and elements may have used any of our builds. Put on one zero, their energies agreed within 0.13 meV per atom in nine of ten, but about one magnetic run in fifty ended in another state."}, "notes": ["A learned potential took the relaxation's first steps, and DFT finished it. No distortion of lower symmetry was looked for, except any that an order of spins or orbitals brings, so the crystal may be unstable against one.", "The hull is built from a list of measured and predicted phases of these elements, in the same method. Most of those were relaxed by a learned potential and then loosely by DFT, which in a few left the potential's cell as it was.", "In our tests the cohesive energies of 22 transition metals missed by 0.4 eV per atom on average, and a compound carries its elements' errors in proportion.", "The states at the Fermi level are averaged over about 0.1 eV.", "A label such as La1 counts that element's sites, in the structure's order.", "The formation energy is relative to double hcp La, fcc Cu and diamond Si."], "structure": {"cell": {"a": 4.366, "b": 6.711, "c": 14.359}, "sites": [["La", "2a", 0, 0, 0], ["La", "4j", 0.5, 0, 0.3634], ["Cu", "8l", 0, 0.3176, 0.3389], ["Si", "4h", 0, 0.1775, 0.5], ["Si", "4i", 0, 0, 0.2145]], "relaxed_in": "r²SCAN", "before_relaxation": {"source": "a guess, made by putting other elements into a known structure and scaling its cell", "space_group": "Immm", "cell": {"a": 4.315, "b": 6.81, "c": 14.041}, "sites": [["La", "2a", 0, 0, 0], ["La", "4j", 0.5, 0, 0.3678], ["Cu", "8l", 0, 0.3083, 0.3305], ["Si", "4h", 0, 0.178, 0.5], ["Si", "4i", 0, 0, 0.2182]]}}, "values": {"formation_energy_eV_per_atom": -0.56, "energy_above_hull_meV_per_atom": 93, "cohesive_energy_eV_per_atom": 4.75, "band_gap_eV": 0.0, "states_at_fermi_level_per_eV_per_atom": 0.29, "unenhanced_sommerfeld_coefficient_mJ_per_K2_per_mol_of_atoms": 0.68, "density_g_per_cm3": 6.18, "volume_Å3_per_atom": 19.12, "magnetic_order": "none", "dimensions_of_bonding": 3, "is_polar": false, "nearest_neighbours_Å": {"Si–Si": 2.38, "Cu–Cu": 2.45, "Cu–Si": 2.5, "La–Si": 3.06}, "neighbours": {"La1": "6 Si (4 at 3.07 and 2 at 3.08 Å), 8 Cu at 3.41 Å and 4 La at 3.89 Å", "La2": "8 Si (2 at 3.06, 4 at 3.17 and 2 at 3.54 Å), 6 Cu (4 at 3.07 and 2 at 3.15 Å) and 3 La (2 at 3.89 and 1 at 3.92 Å)", "Cu": "1 Cu at 2.45 Å, 4 Si (1 at 2.50, 2 at 2.62 and 1 at 2.78 Å) and 5 La (2 at 3.07, 1 at 3.15 and 2 at 3.41 Å)", "Si1": "1 Si at 2.38 Å, 2 Cu at 2.50 Å and 6 La (2 at 3.07 and 4 at 3.17 Å)", "Si2": "6 Cu (4 at 2.62 and 2 at 2.78 Å) and 5 La (2 at 3.06, 1 at 3.08 and 2 at 3.54 Å)"}, "lowest_mixture_of_other_formulas": [{"formula": "La2Cu3Si3", "space_group": "Amm2", "share_of_atoms": 0.727, "formation_energy_eV_per_atom": -0.638, "structure_is_by_analogy": true}, {"formula": "LaCuSi", "space_group": "P6_3/mmc", "share_of_atoms": 0.273, "formation_energy_eV_per_atom": -0.669, "structure_is_from": "the Materials Project"}], "energy_above_that_mixture_meV_per_atom": 87}, "notes_on_the_results": {"notes": ["The crystal lies 93 meV per atom above another structure of this formula, one from Alexandria in space group Immm too but with its atoms arranged differently. That structure has a formation energy of −0.652 eV per atom and 19.4 Å³ per atom, and is listed with 11 atoms in its primitive cell. On its own mesh of k-points, that structure's gap is zero in r²SCAN.", "The relaxed crystal is itself among the listed phases, one built by analogy.", "No lower state came from starting with parallel spins."]}, "run_times": {"relaxation_and_ground_state": ["The learned potential PET-MAD, first guess at the structure, which DFT may not use (11 atoms): 14 s on 4 vCPUs (AMD EPYC).", "r²SCAN single point, 5 runs (11 atoms): from 10 s (160 k-points, light settings) to 21 s (432 k-points) on 4 vCPUs, summing to 76 s.", "r²SCAN relaxation, 2 runs (11 atoms): 9 s (200 k-points, 5 steps) and 11 s (432 k-points, 4 steps) on 16 vCPUs (AMD EPYC).", "r²SCAN single point with band energies (11 atoms, 240 k-points, bands at 171 k-points): 14 s on 16 vCPUs (AMD EPYC).", "Together these used 15 vCPU-minutes."]}}